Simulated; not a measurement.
{"formula": "Sc5Sn3S", "space_group": "P6_3/mcm", "property": "Mössbauer parameters", "of": {"nucleus": "119Sn"}, "method": {"name": "r²SCAN", "program": "dft", "known_error": "In our tests its isomer shifts missed 27 measured ones by 0.12 mm/s on average, and its splittings were typically a quarter off, and too large for tin(II)."}, "notes": ["The parameters are for atoms at rest. Velocities are for the γ ray of 23.87 keV. The splitting has the sign of eQVzz, for the excited level's tabulated quadrupole moment Q of −132 mb (Stone, IAEA, INDC(NDS)-0833, 2021).", "The isomer shift is against CaSnO₃ or SnO₂, from the density at the nucleus by a straight line that is fitted to the measured shifts of 27 sites. How well it ranks similar crystals hasn't been tested.", "Spin–orbit coupling is left out, which can move the gradients at and beside Sn. In our tests it moved some heavy elements' by next to nothing, and Bi's in Bi₂Se₃ by over half."], "structure": {"cell": {"a": 8.505, "c": 6.243}, "sites": [["Sc", "4d", "1/3", "2/3", 0], ["Sc", "6g", 0.2428, 0, 0.25], ["Sn", "6g", 0.6, 0, 0.25], ["S", "2b", 0, 0, 0]], "relaxed_in": "r²SCAN", "starting_structure": "a guess, made by putting other elements into another crystal's structure, and relaxing or resizing it with learned potentials"}, "values": {"sites": {"Sn": {"isomer_shift_mm_per_s": 1.82, "quadrupole_splitting_mm_per_s": -1.05, "Vzz_1e21_V_per_m2": 12.5, "asymmetry": 0.23, "Vzz_axis": "along c"}}}, "ground_state": {"method": "r²SCAN", "program": "dft", "energy_above_hull_meV_per_atom": 0, "magnetic_order": "none"}, "notes_on_the_results": {"notes": ["By Löwdin's projections, Sn's valence shell holds 1.44 s and 3.43 p electrons, of which the p orbital along the axis of Vzz holds 1.06 electrons, and the two across it 1.18 each on average. These counts move charge from anions to cations, so they compare only between sites with like neighbours, and to about 0.03 electron. In our tests an imbalance of under 0.2 electron followed the gradient poorly. In a few test crystals an s electron was worth about +3.6 mm/s of shift, and a p electron −0.4."]}, "run_times": {"this_property": ["r²SCAN single point with electric field gradients, 2 runs (18 atoms): 17 s (288 k-points) and 24 s (640 k-points) on 16 vCPUs (Intel Xeon).", "r²SCAN single point (18 atoms, 288 k-points): 21 s on 16 vCPUs (Intel Xeon).", "Together these used 17 vCPU-minutes."]}}